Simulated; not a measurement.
{"formula": "RbTiO(PO4)", "space_group": "Pna2_1", "property": "point defect", "of": {"defect": "F on O's site", "site": ["O", "4a", 0.2227, 0.5511, 0.6837]}, "method": {"name": "r²SCAN supercell at one k-point, searched from several starting structures in PBEsol, corrected for its size, and set against HSE06's band edges", "program": "VASP 6.6.1, with our DFT code for the band edges and the permittivity, and pydefect 0.10.1 for the correction"}, "notes": ["The remaining notes are on the crystal's structure and ground state.", "In a wide-gap oxide of Ti, V, Nb, Ta, Mo or W, the gap in r²SCAN is typically 0 to 15% below the measured edge of absorption, by our tests."], "caution": "Some of these results are doubtful; see the notes after them.", "structure": {"cell": {"a": 12.981, "b": 6.525, "c": 10.551}, "sites": [["Rb", "4a", 0.1064, 0.1912, 0], ["Rb", "4a", 0.1165, 0.7828, 0.2487], ["Ti", "4a", 0.1287, 0.4986, 0.5675], ["Ti", "4a", 0.2466, 0.7622, 0.817], ["P", "4a", 0.0004, 0.3351, 0.3123], ["P", "4a", 0.1799, 0.0029, 0.5602], ["O", "4a", 0.0138, 0.4804, 0.4244], ["O", "4a", 0.0139, 0.5388, 0.6894], ["O", "4a", 0.095, 0.8035, 0.8337], ["O", "4a", 0.0978, 0.203, 0.292], ["O", "4a", 0.1133, 0.1922, 0.5887], ["O", "4a", 0.1141, 0.8136, 0.5301], ["O", "4a", 0.2208, 0.4589, 0.4306], ["O", "4a", 0.2227, 0.5511, 0.6837], ["O", "4a", 0.249, 0.4596, 0.1742], ["O", "4a", 0.2488, 0.5438, 0.9449]], "relaxed_in": "r²SCAN", "starting_structure": "a measured one from the Crystallography Open Database"}, "values": {"host_band_gap_eV": 4.79, "stable_charges": [1, 0], "transition_levels": [{"charges": "+1/0", "above_valence_band_eV": 3.96, "below_conduction_band_eV": 0.83}], "formation_energy_with_fermi_level_at_valence_band_top_eV": {"+1": -3.85, "0": 0.11, "-1": 5.6}, "formation_energy_with_fermi_level_in_mid_gap_eV": -1.46, "growth_for_these_energies": {"favours_the_defect": "most", "chemical_potentials_from_elements_at_0_K_eV": {"F": -4.07, "O": -3.51}, "in_equilibrium_with": ["elemental P", "solid TiO₂ from the Materials Project", "solid Rb₂TiF₆ (structure by analogy)", "solid Rb₂Ti₂(PO₄)₃ from the Materials Project"]}, "unpaired_electrons": {"+1": 0, "0": 1}, "capture_of_a_carrier": {"charge_before": 0, "captures": "hole", "zero_phonon_line_eV": 3.96, "relaxation_energy_eV": 0.59, "mean_phonon_energy_meV": 92, "huang_rhys_factor": 6.5, "classical_barrier_to_nonradiative_capture_eV": 4.76, "emission_peak_if_radiative_eV": 3.36, "emission_width_at_300_K_eV": 0.57}}, "ground_state": {"method": "r²SCAN", "program": "our DFT code", "energy_above_hull_meV_per_atom": 0, "magnetic_order": "none"}, "notes_on_the_results": {"notes": ["Charges from +1 to −1 were calculated, in a supercell of 128 atoms whose images lie 12.4 Å apart. There, at one mean-value k-point, away from Γ, VASP relaxed twelve defect structures with PBEsol, and then, with r²SCAN, the best at each charge that the defect held. A relaxation stops, often at its first step in the second functional, once it is predicted to gain under 4 meV more in the first or 8 meV in the second, and that gain is counted. One that runs out of steps may have up to 50 meV left. The size correction (after Kumagai and Oba) uses a static permittivity of 13 to 28 by axis. Of three sites it is on the one that is lowest at a charge of +1, by 1.17 and 1.25 eV in PBEsol. Its other charges were started only there, and on another site its levels may differ. Of the ten sites that O has, only three were calculated.", "Aligned by the mean electrostatic potential, HSE06's valence-band top lies 0.77 eV below r²SCAN's, and its conduction-band bottom 0.50 eV above r²SCAN's, whose gap is 3.52 eV with the supercell's settings. Unless it is said below, a deep level stays put while those edges move, so its depth changes by that edge's shift.", "At a charge of +1, it has 2 Ti at 1.99 to 2.12 Å and 1 Rb at 2.78 Å, where O had 2 Ti at 1.76 to 1.99 Å and 1 Rb at 2.81 Å. At a charge of 0, with one unpaired electron and 71% of the atoms' spin on three Ti, it has 2 Ti at 2.00 to 2.09 Å and 1 Rb at 2.75 Å, where O had 2 Ti at 1.76 to 1.99 Å and 1 Rb at 2.81 Å.", "At a charge of 0 the defect can capture a hole from the valence-band top, which frees 3.96 eV. The atoms then move, by 1.4 amu^½ Å in mass-weighted distance, and give 0.59 eV to phonons, so the emission peaks at 3.36 eV. Of that relaxation, 0.33 eV is the correction for the cell's size, mostly for the ions' polarisation beyond it. The motion and its forces are only those within the cell. By the forces that set off that motion, the phonons' mean energy is 92 meV, and so the Huang–Rhys factor is 6.5. That makes the band 0.55 eV wide at half its height in the cold, and 0.57 eV at 300 K. The two states' parabolas cross 4.8 eV up, which is the classical barrier to capture without light. Any error in HSE06's gap passes into these energies. Stiff modes rule the phonons' mean energy, so the Huang–Rhys factor is a lower bound. The hole is taken from its band's edge, though by this method it first traps itself in this crystal, by 0.91 eV, which would lower the zero-phonon line by as much. In our tests in GaN, this method's emission peaks were 0.15 to 0.9 eV too low.", "At a charge of −1 the extra electrons spread widely from each of the search's usual starting structures that settled in PBEsol, whose conduction band lies too low. A DX centre isn't ruled out.", "F₂ and O₂ are taken as no richer than at 1000 K and 1 bar, and all else is at 0 K. With the Fermi level less than 3.85 eV above the valence-band top its energy is below zero, so it would form until it had pushed the Fermi level back.", "At a charge of −1, where it isn't stable, the last carriers may be the band's own, which only so small a cell holds near the defect. Only the nearest neighbours are listed, so longer bonds may be left out. In such a compound of Ti, HSE06's gap may be too wide as well as too narrow, and the levels' depths err with it. The edges' error also passes into the formation energies of charged states, and of those with a shallow or localised carrier."], "on_the_method": {"known_error": "Twenty donors' levels were 0.15 eV from measured ones on average, but the seven deeper than 0.1 eV were 0.4 off and the worst 1.4; formation energies were 0.5 eV off for Schottky and Frenkel pairs, nearly all in halides, and a like calculation of neutral oxygen vacancies was 0.8 eV off."}}, "run_times": {"this_property": ["Our DFT code, r²SCAN single point (64 atoms, 12 k-points): 22 s on 4 vCPUs (AMD EPYC).", "Our DFT code, HSE06 single point (64 atoms, 8 k-points): 4.4 min on 32 vCPUs (Intel Xeon).", "Our DFT code, r²SCAN single point with band energies (64 atoms, 45 k-points, bands at 4 k-points): 23 s on 16 vCPUs (AMD EPYC).", "Our DFT code, r²SCAN DFPT Γ-point phonons, permittivity and Born charges with their ground state (64 atoms, 12 k-points, further k-points of its own for the field's response): 13 min on 16 vCPUs (Intel Xeon).", "pydefect, finite-size charge corrections, 14 runs: 2 s each on 4 vCPUs, summing to 28 s.", "Its runs, timed or not, include those on the perfect crystal, and any on an element, but not those behind its hull of competing phases."]}}